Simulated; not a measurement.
{"formula": "Li3RhH6", "space_group": "Pnma", "property": "phonon spectrum", "method": {"name": "harmonic phonons by finite displacements in r²SCAN", "program": "Our DFT code for the forces and phonopy 4.13 for the interpolation, with our own scripts for the force constants and sums", "known_error": "In our tests of r²SCAN, 11 of 136 crystals with a measured structure had an imaginary mode, and in 7 crystals whose lowest mode was at 20i to 73i cm⁻¹, VASP's lay within 9 cm⁻¹ of it."}, "notes": ["The force constants are from frozen waves at 8 distinct wavevectors, on a superlattice that is at least 9 Å across.", "The LO–TO splitting is from Born charges and ε∞ found by perturbation theory in our DFT code with r²SCAN.", "The optical frequencies at Γ are without the shift of the longitudinal modes.", "The zone's boundary is listed only where a wave doubles the cell.", "The dispersion's lines are in the reciprocal axes of the conventional cell, and run from Γ up to the wave that doubles the primitive cell. A point with * is interpolated, which is least sure for the lowest branches, and can make a real mode imaginary. At ζ = 0 the longitudinal modes have their shift for that direction. On a superlattice under 10 Å across, a low mode with * can be off by half or more, as one was in our test of HfVGe. Only the lowest and the highest modes are listed, and … stands for the rest.", "A negative frequency is an imaginary one.", "Wavevectors q are in the reciprocal axes of the conventional cell.", "The remaining notes are on the crystal's structure and ground state.", "The gap in r²SCAN is typically 20 to 30% too narrow, by our tests."], "caution": "Some of these results are doubtful; see the notes after them.", "values": {"has_imaginary_modes": true, "most_imaginary_frequency_cm-1": -194, "most_imaginary_at": "Γ", "highest_frequency_cm-1": 2111, "optical_frequencies_at_gamma_cm-1": [-194, -165, 53, 73, 92, 100, 110, 111, 114, 127, 128, 145, 149, 152, 163, 182, 184, 200, 201, 206, 218, 218, 222, 232, 237, 246, 247, 254, 258, 265, 266, 275, 279, 291, 291, 299, 302, 308, 309, 309, 319, 326, 334, 341, 357, 373, 374, 378, 393, 396, 398, 416, 421, 457, 457, 462, 464, 684, 687, 707, 712, 727, 732, 740, 743, 760, 760, 762, 764, 793, 802, 808, 814, 829, 831, 836, 840, 852, 859, 862, 870, 870, 874, 874, 879, 942, 943, 946, 947, 1050, 1050, 1050, 1059, 1590, 1601, 1622, 1648, 1679, 1685, 1713, 1744, 1744, 1748, 1814, 1817, 1967, 1968, 1974, 1977, 1991, 1992, 1994, 1994, 2102, 2102, 2105, 2109], "highest_longitudinal_frequency_at_gamma_cm-1": 2110, "frequencies_at_zone_boundary_cm-1": {"q = (1/2, 0, 0)": [-182, -182, 44, 44, 52, 52, 96, 96, 101, 101, 102, 102, 126, 126, 142, 142, 171, 171, 175, 175, 203, 203, 213, 213, 218, 218, 228, 228, 249, 249, 259, 259, 281, 281, 285, 285, 299, 299, 303, 303, 307, 307, 318, 318, 325, 325, 374, 374, 375, 375, 383, 383, 397, 397, 424, 424, 459, 459, 464, 464, 684, 684, 709, 709, 730, 730, 741, 741, 761, 761, 762, 762, 798, 798, 812, 812, 830, 830, 838, 838, 856, 856, 865, 865, 871, 871, 878, 878, 944, 944, 946, 946, 1049, 1049, 1054, 1054, 1591, 1591, 1639, 1639, 1685, 1685, 1737, 1737, 1772, 1772, 1819, 1819, 1967, 1967, 1976, 1976, 1991, 1991, 1995, 1995, 2104, 2104, 2106, 2106], "q = (1/2, 0, 1/2)": [-135, -135, -74, -74, 82, 82, 83, 83, 88, 88, 88, 88, 118, 118, 123, 123, 165, 165, 171, 171, 203, 203, 212, 212, 221, 221, 232, 232, 242, 242, 274, 274, 275, 275, 288, 288, 298, 298, 302, 302, 305, 305, 305, 305, 349, 349, 355, 355, 374, 374, 398, 398, 411, 411, 412, 412, 455, 455, 469, 469, 692, 692, 698, 698, 737, 737, 738, 738, 761, 761, 762, 762, 801, 801, 806, 806, 830, 830, 838, 838, 856, 856, 865, 865, 872, 872, 877, 877, 945, 945, 945, 945, 1050, 1050, 1052, 1052, 1592, 1592, 1638, 1638, 1695, 1695, 1718, 1718, 1796, 1796, 1806, 1806, 1967, 1967, 1976, 1976, 1992, 1992, 1995, 1995, 2104, 2104, 2107, 2107], "q = (0, 0, 1/2)": [-131, -131, -73, -73, 58, 58, 67, 67, 99, 99, 100, 100, 109, 109, 135, 135, 153, 153, 194, 194, 197, 197, 217, 217, 223, 223, 234, 234, 240, 240, 245, 245, 266, 266, 279, 279, 298, 298, 305, 305, 314, 314, 323, 323, 336, 336, 368, 368, 374, 374, 394, 394, 396, 396, 416, 416, 456, 456, 469, 469, 695, 695, 696, 696, 736, 736, 739, 739, 760, 760, 763, 763, 799, 799, 808, 808, 830, 830, 838, 838, 854, 854, 868, 868, 872, 872, 877, 877, 942, 942, 946, 946, 1049, 1049, 1054, 1054, 1595, 1595, 1635, 1635, 1679, 1679, 1731, 1731, 1783, 1783, 1827, 1827, 1967, 1967, 1975, 1975, 1992, 1992, 1994, 1994, 2102, 2102, 2109, 2109], "q = (1/2, 1/2, 0)": [67, 67, 67, 67, 118, 118, 118, 118, 126, 126, 126, 126, 134, 134, 134, 134, 155, 155, 155, 155, 198, 198, 198, 198, 243, 243, 243, 243, 260, 260, 260, 260, 278, 278, 278, 278, 292, 292, 292, 292, 318, 318, 318, 318, 344, 344, 344, 344, 408, 408, 408, 408, 433, 433, 433, 433, 472, 472, 472, 472, 707, 707, 707, 707, 729, 729, 729, 729, 743, 743, 743, 743, 790, 790, 790, 790, 838, 838, 838, 838, 859, 859, 859, 859, 886, 886, 886, 886, 926, 926, 926, 926, 1049, 1049, 1049, 1049, 1607, 1607, 1607, 1607, 1704, 1704, 1704, 1704, 1779, 1779, 1779, 1779, 1980, 1980, 1980, 1980, 1992, 1992, 1992, 1992, 2103, 2103, 2103, 2103], "q = (0, 1/2, 0)": [69, 69, 84, 84, 103, 103, 109, 109, 118, 118, 124, 124, 140, 140, 146, 146, 148, 148, 151, 151, 204, 204, 215, 215, 235, 235, 249, 249, 252, 252, 273, 273, 277, 277, 280, 280, 291, 291, 294, 294, 296, 296, 314, 314, 346, 346, 352, 352, 391, 391, 418, 418, 430, 430, 440, 440, 469, 469, 477, 477, 705, 705, 708, 708, 726, 726, 731, 731, 742, 742, 744, 744, 788, 788, 790, 790, 838, 838, 839, 839, 854, 854, 865, 865, 886, 886, 886, 886, 925, 925, 928, 928, 1047, 1047, 1050, 1050, 1604, 1604, 1611, 1611, 1696, 1696, 1724, 1724, 1774, 1774, 1778, 1778, 1979, 1979, 1979, 1979, 1992, 1992, 1993, 1993, 2102, 2102, 2105, 2105], "q = (1/2, 1/2, 1/2)": [74, 74, 74, 74, 106, 106, 106, 106, 126, 126, 126, 126, 136, 136, 136, 136, 163, 163, 163, 163, 195, 195, 195, 195, 244, 244, 244, 244, 256, 256, 256, 256, 270, 270, 270, 270, 301, 301, 301, 301, 312, 312, 312, 312, 354, 354, 354, 354, 405, 405, 405, 405, 444, 444, 444, 444, 462, 462, 462, 462, 707, 707, 707, 707, 729, 729, 729, 729, 743, 743, 743, 743, 790, 790, 790, 790, 839, 839, 839, 839, 859, 859, 859, 859, 886, 886, 886, 886, 926, 926, 926, 926, 1049, 1049, 1049, 1049, 1606, 1606, 1606, 1606, 1702, 1702, 1702, 1702, 1780, 1780, 1780, 1780, 1980, 1980, 1980, 1980, 1992, 1992, 1992, 1992, 2103, 2103, 2103, 2103], "q = (0, 1/2, 1/2)": [79, 79, 82, 82, 91, 91, 111, 111, 112, 112, 132, 132, 137, 137, 152, 152, 156, 156, 158, 158, 196, 196, 212, 212, 236, 236, 239, 239, 251, 251, 262, 262, 270, 270, 276, 276, 284, 284, 303, 303, 313, 313, 324, 324, 341, 341, 370, 370, 386, 386, 417, 417, 436, 436, 442, 442, 465, 465, 467, 467, 705, 705, 708, 708, 727, 727, 732, 732, 740, 740, 744, 744, 788, 788, 790, 790, 837, 837, 840, 840, 854, 854, 864, 864, 886, 886, 887, 887, 925, 925, 928, 928, 1048, 1048, 1049, 1049, 1605, 1605, 1606, 1606, 1706, 1706, 1709, 1709, 1770, 1770, 1786, 1786, 1979, 1979, 1979, 1979, 1992, 1992, 1993, 1993, 2102, 2102, 2104, 2104]}, "dispersion_cm-1": {"(ζ, 0, 0)": {"ζ = 0": [-194, -165, 0, 0, 0, 53, 73, 92, 100, 110, 111, 114, 128, 128, 145, 149, 152, "…", 1994, 2102, 2104, 2105, 2109], "ζ = 1/4*": [-191, -171, 25, 29, 53, 53, 68, 96, 99, 107, 108, 114, 122, 132, 140, "…", 1995, 2103, 2104, 2105, 2108], "ζ = 1/2": [-182, -182, 44, 44, 52, 52, 96, 96, 101, 101, 102, 102, 126, 126, 142, 142, 171, 171, 175, 175, 203, 203, 213, 213, 219, 219, 228, 228, 249, 249, "…", 1976, 1976, 1991, 1991, 1995, 1995, 2104, 2104, 2106, 2106]}, "(0, ζ, 0)": {"ζ = 0": [-194, -165, 0, 0, 0, 53, 73, 92, 100, 110, 111, 114, 127, 128, 149, 152, 163, "…", 1994, 2102, 2102, 2105, 2109], "ζ = 1/4*": [-143, -116, 46, 57, 82, 87, 98, 110, 115, 122, 126, 127, 131, 132, 140, "…", 2003, 2101, 2102, 2105, 2106], "ζ = 1/2": [69, 69, 84, 84, 103, 103, 109, 109, 118, 118, 124, 124, 140, 140, 146, 146, 148, 148, 151, 151, 204, 204, 215, 215, 235, 235, 249, 249, 252, 252, "…", 1979, 1979, 1979, 1979, 1992, 1992, 1993, 1993, 2101, 2101, 2105, 2105]}, "(0, 0, ζ)": {"ζ = 0": [-194, -165, 0, 0, 0, 53, 73, 92, 101, 110, 111, 114, 127, 128, 145, 149, 152, "…", 1994, 2102, 2102, 2109, 2110], "ζ = 1/4*": [-178, -145, -41, 29, 31, 53, 83, 85, 87, 96, 107, 118, 122, 122, 126, "…", 1994, 2102, 2102, 2109, 2110], "ζ = 1/2": [-131, -131, -73, -73, 58, 58, 67, 67, 99, 99, 100, 100, 109, 109, 135, 135, 153, 153, 194, 194, 197, 197, 217, 217, 223, 223, 234, 234, 240, 240, "…", 1975, 1975, 1992, 1992, 1994, 1994, 2102, 2102, 2109, 2109]}}, "density_of_states": {"bin_width_cm-1": 200, "percent_of_modes": [16, 25, 8, 12, 14, 3, 0, 0, 9, 7, 4], "percent_imaginary": 1.5}, "mean_frequency_cm-1": null, "zero_point_energy_meV_per_atom": null, "vibrational_entropy_J_per_K_mol_atoms": null, "isochoric_heat_capacity_J_per_K_mol_atoms": null}, "structure": {"cell": {"a": 8.43, "b": 4.729, "c": 8.467}, "sites": [["Li", "4c", 0.0427, 0.25, 0.1299], ["Li", "4c", 0.2236, 0.25, 0.7479], ["Li", "4c", 0.3995, 0.25, 0.0229], ["Rh", "4c", 0.2258, 0.25, 0.3967], ["H", "4c", 0.1171, 0.25, 0.5578], ["H", "4c", 0.3286, 0.25, 0.2345], ["H", "8d", 0.106, 0.0079, 0.3244], ["H", "8d", 0.1546, 0.5037, 0.9665]], "relaxed_in": "r²SCAN", "starting_structure": "a calculated one from the Materials Project"}, "ground_state": {"method": "r²SCAN", "program": "our DFT code", "energy_above_hull_meV_per_atom": 0, "magnetic_order": "none"}, "notes_on_the_results": {"notes": ["There are imaginary modes at 4 of the 8 wavevectors that were calculated. The lowest calculated mode is 194i cm⁻¹ at Γ. It has 86% of its kinetic energy on H and 11% on Li. H moves furthest. So the crystal would distort at 0 K, unless zero-point motion prevents it. Heat can make such a structure stable, which harmonic phonons can't show.", "The sums over the modes don't count as values, since they need every mode to be real. With every imaginary mode, which is 1.5% of all, taken as a real one of the same size, the sums over the zone give a mean frequency of 751 cm⁻¹, a zero-point energy of 139.6 meV per atom, and at 298 K an entropy of 13.4 and a heat capacity of 13.2 J/(K·mol of atoms). The lowest gap in the spectrum runs from 480 to 684 cm⁻¹."]}, "run_times": {"this_property": ["Our DFT code, r²SCAN single point (40 atoms, 64 k-points): 17 s on 4 vCPUs (AMD EPYC).", "Our DFT code, r²SCAN single point, 150 runs: from 10 s (40 atoms, 64 k-points) to 37 s (80 atoms, 32 k-points) on 16 vCPUs, summing to 49 min.", "Our DFT code, r²SCAN DFPT permittivity and Born charges with their ground state (40 atoms, 24 k-points, further k-points of its own for the field's response): 32 s on 16 vCPUs (AMD EPYC).", "phonopy, phonon spectrum and thermal properties from given force constants (40 atoms): 16 s on 4 vCPUs (AMD EPYC).", "phonopy, phonon density of states from given force constants (40 atoms): 5 s on 4 vCPUs (AMD EPYC).", "phonopy, phonon dispersion from given force constants (40 atoms): 4 s on 4 vCPUs (AMD EPYC).", "Together these used 13 vCPU-hours."]}}